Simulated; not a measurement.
{"fragment": "SiH3SiH2", "formula": "Si2H5", "covered_by": "CH3*, 14 in the cell, or 10.3 a nm²", "face": "C54-TiSi₂(111)", "about": "Part of a network of reactions for the thermal atomic layer deposition of TiSi2 on itself. The slab was cut from the crystal at rev-vdW-DF2's lattice (a = 4.805, b = 8.267, c = 8.541 Å), and is 6.9 Å thick, with its lowest 42% of atoms held and Si outermost. In rev-vdW-DF2 it had the lowest surface energy of 26 endings of 9 low-index faces that aren't polar, each in its smallest cell, at chemical potentials midway between those of the film's equilibria with its two neighbouring solids. In rev-vdW-DF2's tests of this slab with Cl, CO and an adatom, a finer k-mesh than the energies' moved an energy of adsorption by up to 0.01 eV (1.1%), a wider cell (where the site was the same) by 0.006 eV (0.5%), and more held layers by 0.04 eV (3.5%), where the percentages are of those energies' mean size. The film is taken to be this form of the crystal, though it may grow in another, or be amorphous.", "method": "Plane-wave PAW DFT in our DFT code. rev-vdW-DF2 made the structures and vibrations, from starts that learned potentials proposed, and r²SCAN+rVV10, optB88-vdW and RPBE are single points on those structures. optB88-vdW is close kin to rev-vdW-DF2, so their agreement shows little. RPBE has no dispersion, so it binds large fragments too weakly, to the slab and to each other. A star marks what is adsorbed. Energies are electronic, with no zero-point energy unless they say so. PET-MAD ran with D3 dispersion. The slab is Ti24Si48, with its lowest 30 atoms held, in a cell of 1.36 nm² by 27.5 Å, with a dipole correction. Its k-mesh is 2×2 shifted for structures and 3×3 for energies, which are extrapolated from a Gaussian smearing of 0.2 eV. Each energy had a search for lower electronic states. rev-vdW-DF2's also tested for a magnet, and the other methods have spin only where it found one. In a bond or a structure the slab's atoms are marked (s) and the layer's (l), and z is from the slab's highest atom under the layer alone. Atoms count as bonded within 1.22 times the sum of their covalent radii plus 0.1 Å, and hollows of different stacking aren't told apart. Wavenumbers are with the slab held still, so by the reduced mass the stretch of a bond to one of its atoms is too low, by up to about half where that atom is much the lighter. The layer is held still too, so the stretch of a heavy atom's bond to one of its light atoms can be several times too low. The layer's copies are spectators, and whatever the equation names is added to them. Every structure has that same count, which stay whole on the slab but are arranged anew, and its energy is taken against the layer alone, as its own search arranged it, which needn't be the lowest way. What is added can squeeze the spectators into the rest of a small cell, which can cost more than on a wide face at this coverage. Only a metal atom that is added, bare or in a complex, may bond to spectators, and not if one of its ligands is their like. Any other bond to one counts as another species, and so as another step. Whether such a layer would form, or last at a process's temperature, isn't tested here.", "the_layer_alone_in_rev-vdW-DF2": {"copies_by_their_bonds": {"C to 1 Si": 9, "C to 1 Si and 1 Ti; H to 1 Ti": 3, "C to 1 Si and 1 Ti": 1, "C to 1 Si and 2 Ti; H to 1 Ti (×2)": 1}, "it_rebuilds_the_face": "It moves atoms of the slab by up to about 1.6 Å."}, "known_errors": ["Against 9 binding energies of H, O and small molecules on Ru, Rh and Ir, derived from measurements, the mean absolute error was 0.33 eV (29% of the mean size) in rev-vdW-DF2, 0.49 (43%) in r²SCAN+rVV10, 0.33 (29%) in optB88-vdW and 0.29 (25%) in RPBE. In rev-vdW-DF2, all of them were too strong. RPBE's error is mostly that of NH₃ and two alkanes, which it binds too weakly or not at all. In rev-vdW-DF2, 7 differences between them of over 0.2 eV (0.61 on average) were 25% off, and 100% had the right sign. So rev-vdW-DF2 missed our pass mark (0.2 eV and 25%, with differences under 50% off and 85% right in sign). Trends between faces are barely tested. No measured case had a halogen, a precursor or a large ligand, or was on Mo or a compound.", "That check is of clean faces. Among spectators only two values were checked, water's binding among O on Ru and CO's barrier to burning among O on Rh (with 0.44 of a layer, against the measured 0.5), and the mean absolute error was 0.18 eV (20% of the mean size) in rev-vdW-DF2, 0.33 (37%) in r²SCAN+rVV10, 0.18 (21%) in optB88-vdW and 0.27 (30%) in RPBE. These are too few for a pass.", "A lower arrangement may exist. A fragment that is no step's reactant has seldom had such a start.", "Of 161 random states and tops on covered faces, a search twice as long from another seed found one lower by over 0.1 eV for 29 (18%), by 1.12 eV at most, and only a higher one for 25. It found one for 1 of the 2 that had none.", "In 14 random cases with no spin in the narrower cells, VASP's r²SCAN+rVV10 gave the saddles' heights over their two ends within 0.008 eV of this program's on average (1.0% of their mean size), and 0.04 eV at worst."], "search": "The learned potential PET-MAD relaxed 124 starts, and then 64 changes to the lowest. Some were set aside, as two spectators came within bonding distance (46 starts); one of the slab's atoms left its site (10 starts); it broke up (4 starts); a spectator broke up (2 starts). Another learned potential relaxed the lowest again. DFT relaxed 5 of the proposed structures.", "reaction": "2 SiH4(g) → SiH3SiH2* + 1.5 H2(g)", "its_energy_eV": {"covered": {"r²SCAN+rVV10": 0.87, "optB88-vdW": 0.66, "RPBE": 1.84, "signs": "agree"}, "clean": {"rev-vdW-DF2": -0.53, "r²SCAN+rVV10": -0.53, "optB88-vdW": -0.48, "RPBE": 0.12}}, "rise_from_the_clean_face_eV": {"r²SCAN+rVV10": 1.4, "optB88-vdW": 1.14, "RPBE": 1.72, "signs": "agree"}, "in_rev-vdW-DF2": {"bonded": "Si to 1 Si and 1 Ti; H to 1 Ti", "bonded_on_the_clean_face": "Si to 1 Si and 1 Ti; H to 1 Ti", "bonds_to_the_slab_Å": {"Si1–Si(s)": [2.29], "Si1–Ti(s)": [3.16], "H2–Ti(s)": [2.05]}, "own_bonds_Å": {"Si1–H2": 1.54, "Si1–H3": 1.48, "Si1–Si4": 2.37, "Si4–H5": 1.5, "Si4–H6": 1.5, "Si4–H7": 1.5}, "bader_charge_e": -0.36, "bader_charges_e": {"Si1": 0.99, "H2": -0.66, "H3": -0.65, "Si4": 1.9, "H5": -0.65, "H6": -0.64, "H7": -0.65}, "work_function_eV": {"the_layer_alone": 3.66, "with_it": 3.77}, "wavenumbers_cm-1": "61 97 105 174 180 336 416 462 506 529 699 753 848 903 919 1005 1858 2119 2128 2144 2178", "to_the_nearest_spectators_Å": ["H3–H(l) 1.89", "Si1–H(l) 2.62", "Si4–H(l) 2.78"], "structure_Å": "Si1 0.00 0.00 1.46; H2 -1.35 -0.12 0.73; H3 0.80 0.95 0.65; Si4 -0.29 0.64 3.72; H5 -0.56 2.09 3.99; H6 -1.36 -0.17 4.36; H7 1.01 0.30 4.38; Ti(s) -1.53 -0.04 -1.31; Si(s) 1.38 -1.80 1.15; H(l) 2.17 1.77 1.66; H(l) 0.16 2.61 1.69; H(l) -2.08 2.12 2.20"}, "doubts": ["Some of these results are doubtful; see the notes after them."], "notes_on_the_results": {"doubts": ["SiH3SiH2*, with the layer, moves an atom of the slab by about 2.04 Å, so it doesn't simply lie on the face as that was cut.", "In rev-vdW-DF2 2 of 5 starts of SiH3SiH2* didn't stay as they were. The lowest of those moved an atom of the surface by 2.4 Å, 0.44 eV below the given state, which may be short-lived."]}, "run_times": ["a search for a fragment's layers with the learned potential PET-MAD (168 atoms): 6,295 s on 16 vCPUs (AMD EPYC).", "anneals by molecular dynamics, and relaxations with a learned potential, and not DFT (128 atoms): 128 s on one shared H100.", "relaxations with a learned potential, and not DFT, 2 runs (128 to 135 atoms): 2 s each on one shared H100.", "rev-vdW-DF2 relaxation of a slab in our DFT code, 10 runs (128 to 135 atoms): 101 to 430 s each on 16 vCPUs (AMD EPYC, Intel Xeon).", "rev-vdW-DF2 single point on a slab in our DFT code, with a search for lower electronic states, 5 runs (128 to 135 atoms): 39 to 401 s each on 16 vCPUs (AMD EPYC, Intel Xeon).", "a search for a fragment's poses with the learned potential PET-MAD (79 atoms): 205 s on 16 vCPUs (AMD EPYC).", "a search for a fragment's poses among spectators with the learned potential PET-MAD (135 atoms): 1,755 s on 16 vCPUs (Intel Xeon).", "r²SCAN+rVV10 single point on a slab in our DFT code, with a search for lower electronic states, 2 runs (128 to 135 atoms): 388 to 460 s each on 16 vCPUs (Intel Xeon).", "optB88-vdW single point on a slab in our DFT code, with a search for lower electronic states, 2 runs (128 to 135 atoms): 56 to 150 s each on 16 vCPUs (AMD EPYC, Intel Xeon).", "RPBE single point on a slab in our DFT code, with a search for lower electronic states, 2 runs (128 to 135 atoms): 35 to 42 s each on 16 vCPUs (AMD EPYC).", "rev-vdW-DF2 force constants of an adsorbate by finite differences in our DFT code, 2 runs (135 atoms): 299 to 661 s each on 16 vCPUs (AMD EPYC, Intel Xeon)."]}